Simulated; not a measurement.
{"material": "amorphous Dy₂Si₂O₇ on 3C-SiC", "family": "amorphous insulators on silicon, germanium and other cubic channels", "design": {"channel": "3C-SiC", "host": "Dy", "guest": "Si", "share": 0.5, "nitrogen": 0}, "what": "one cell of amorphous Dy₂Si₂O₇", "formula": "Dy20O70Si20", "method": "Quenched from the melt with the learned potential PET-MAD, which also gave the vibrations, and relaxed with its cell in r²SCAN (our DFT code). The gap with vibrations is from one snapshot, so its difference from the gap at rest is noisy. A gap is at Γ. It passes over one filled level for every 20 anions, and up to as many empty ones that are spread over fewer than ten atoms. The optical permittivity is from r²SCAN in VASP.", "check_against_measurements": {"summary": "This method failed its check, against internal photoemission from one group on 12 channels and photoemission from seven groups on silicon. Between channels, a change in the insulator's conduction edge over the channel's valence edge was 0.68 eV off (root mean square), where 0.5 was allowed and predicting no change gives 0.70. A change of insulator was 0.69 eV off for electrons, against 0.64, and 0.87 for holes, against 0.92. Without silica, both were about twice as far off as predicting no change. Against internal photoemission, the conduction edges of insulators other than silica lay 0.5 eV too low on silicon, on average, and 0.5 eV too high on germanium. Barriers for holes were 0.7 eV too high on average, and Al₂O₃'s and HfO₂'s on silicon 0.9 to 2.3 eV too high. Nine of the alloy channels weren't compared, SiGe among them. The channel's gap, which the barrier for electrons subtracts, is unchecked, as are the density, the permittivity and the bonds.", "properties": {}}, "known_limit": "Where our DFT code holds a lanthanide's 4f shell in the core, it uses pslibrary's PAW files with an added f projector. That projector was set by agreement with VASP, so a repeat in VASP isn't wholly independent.", "caveats": ["The learned potential treated Dy as Y. DFT has Dy with its 4f shell in the core, so the edges leave out any 4f levels.", "By our own rule, a cell is partly crystallised if its cations' strongest Bragg peak is over half a perfect crystal's. Glassy ones have 0.15 to 0.4 of it, and some lie between.", "The hybrid's gaps of these glasses can miss those of real films by about 2 eV either way. Silica's is 9.9 eV against a measured 8.9 (Afanas'ev and Stesmans, 2000)."], "quench_ps": 13.8, "partly_crystallised": false, "density_g_cm3": 5.425, "optical_permittivity_zz": 3.003, "gap_ev": {"r2scan": 4.866, "hse06": 5.926, "dielectric_dependent_pbe0": 7.452, "dielectric_dependent_pbe0_with_vibrations": 7.324}, "cations": {"Dy": {"anions_around": 6.85, "median_bond_angstrom": 2.333}, "Si": {"anions_around": 4.0, "median_bond_angstrom": 1.631}}, "largest_force_left_ev_angstrom": 0.309, "structure_from_learned_potential": {"lattice_angstrom": [[11.557, 0.0, 0.0], [0.0, 11.557, 0.0], [0.0, 0.0, 11.557]], "sites_fractional": [["Dy", 0.5976, 0.1583, 0.7336], ["O", 0.1255, 0.5874, 0.8941], ["O", 0.2313, 0.4014, 0.1711], ["Dy", 0.0848, 0.7666, 0.8578], ["O", 0.0441, 0.2627, 0.185], ["O", 0.6907, 0.0901, 0.3413], ["O", 0.7481, 0.9442, 0.9476], ["Si", 0.8135, 0.8024, 0.3194], ["O", 0.7526, 0.5417, 0.7588], ["O", 0.0736, 0.6506, 0.4893], ["O", 0.2906, 0.7917, 0.41], ["O", 0.9065, 0.3612, 0.8008], ["O", 0.6886, 0.2602, 0.8653], ["O", 0.3163, 0.0066, 0.0601], ["Si", 0.7608, 0.5499, 0.6217], ["Dy", 0.0971, 0.8938, 0.4542], ["Si", 0.4073, 0.7604, 0.5201], ["O", 0.7727, 0.0436, 0.7424], ["Dy", 0.1563, 0.5817, 0.0753], ["Si", 0.4232, 0.5431, 0.9172], ["O", 0.5621, 0.1191, 0.0924], ["Dy", 0.682, 0.5926, 0.9121], ["Dy", 0.2232, 0.5106, 0.4805], ["O", 0.2549, 0.612, 0.2645], ["Si", 0.5415, 0.8204, 0.3052], ["O", 0.7264, 0.6796, 0.581], ["O", 0.0661, 0.0076, 0.0145], ["O", 0.2753, 0.828, 0.9253], ["O", 0.671, 0.4635, 0.5609], ["Si", 0.0195, 0.6028, 0.6133], ["Si", 0.1451, 0.3098, 0.0983], ["O", 0.0915, 0.4067, 0.3997], ["O", 0.4557, 0.2704, 0.7526], ["O", 0.0955, 0.0274, 0.3252], ["Dy", 0.4453, 0.8352, 0.8101], ["Dy", 0.4447, 0.5452, 0.1868], ["O", 0.1124, 0.5015, 0.6454], ["Si", 0.2443, 0.7507, 0.2821], ["O", 0.3981, 0.6186, 0.5082], ["O", 0.5277, 0.4736, 0.9862], ["O", 0.4715, 0.144, 0.3838], ["Si", 0.6554, 0.7864, 0.6298], ["Dy", 0.5943, 0.3015, 0.0513], ["O", 0.9637, 0.5737, 0.1677], ["O", 0.6454, 0.1543, 0.5497], ["Dy", 0.8061, 0.0284, 0.522], ["Dy", 0.951, 0.5477, 0.372], ["Si", 0.3447, 0.8698, 0.0435], ["Si", 0.8123, 0.3235, 0.8933], ["O", 0.8368, 0.0457, 0.1625], ["Dy", 0.902, 0.384, 0.1216], ["O", 0.2196, 0.2229, 0.0259], ["O", 0.8864, 0.9004, 0.3879], ["Si", 0.9154, 0.6931, 0.1015], ["Si", 0.0185, 0.9821, 0.7239], ["Dy", 0.2116, 0.0843, 0.9058], ["O", 0.8964, 0.5357, 0.5711], ["Si", 0.2639, 0.9529, 0.6523], ["O", 0.682, 0.8469, 0.284], ["O", 0.2241, 0.2906, 0.7786], ["O", 0.4905, 0.9291, 0.2336], ["O", 0.3564, 0.4671, 0.8212], ["O", 0.3445, 0.3986, 0.6018], ["O", 0.3418, 0.5791, 0.0265], ["O", 0.6897, 0.8057, 0.771], ["O", 0.8188, 0.6744, 0.3635], ["O", 0.3367, 0.0087, 0.7571], ["O", 0.1102, 0.7936, 0.2833], ["O", 0.432, 0.3012, 0.1673], ["O", 0.6895, 0.9008, 0.5636], ["O", 0.265, 0.2183, 0.2974], ["O", 0.8791, 0.24, 0.9881], ["Si", 0.3435, 0.3503, 0.7373], ["O", 0.5152, 0.6958, 0.2499], ["O", 0.7463, 0.2567, 0.2008], ["Si", 0.8029, 0.1347, 0.264], ["Si", 0.5988, 0.1703, 0.4191], ["O", 0.0342, 0.7474, 0.0475], ["O", 0.5169, 0.7603, 0.6372], ["O", 0.8761, 0.8001, 0.188], ["O", 0.0729, 0.4052, 0.0216], ["O", 0.1431, 0.9071, 0.7196], ["O", 0.3776, 0.4281, 0.348], ["O", 0.8927, 0.1665, 0.3655], ["O", 0.2964, 0.8016, 0.1586], ["O", 0.2225, 0.0144, 0.5378], ["O", 0.504, 0.8243, 0.4382], ["O", 0.8263, 0.4227, 0.307], ["Dy", 0.4989, 0.4529, 0.5068], ["Dy", 0.6345, 0.9522, 0.1002], ["O", 0.6182, 0.4421, 0.2046], ["O", 0.5696, 0.9861, 0.8097], ["O", 0.3253, 0.8258, 0.6233], ["O", 0.7662, 0.4243, 0.9874], ["Dy", 0.4053, 0.0994, 0.2082], ["O", 0.4821, 0.855, 0.0084], ["Dy", 0.0238, 0.9367, 0.1808], ["Dy", 0.9078, 0.0595, 0.9349], ["Si", 0.3277, 0.3338, 0.2553], ["Dy", 0.0861, 0.418, 0.816], ["O", 0.9987, 0.6978, 0.7071], ["O", 0.6254, 0.3114, 0.3907], ["O", 0.9784, 0.9915, 0.5907], ["O", 0.045, 0.1013, 0.7933], ["Dy", 0.0839, 0.2123, 0.3648], ["O", 0.9471, 0.904, 0.8154], ["O", 0.811, 0.6698, 0.017], ["Si", 0.7052, 0.9418, 0.8138], ["Si", 0.7011, 0.3689, 0.287], ["O", 0.494, 0.6505, 0.8618]]}, "structure_after_r2scan": {"lattice_angstrom": [[11.332, -0.209, 0.558], [-0.209, 11.591, -0.027], [0.558, -0.027, 11.525]], "sites_fractional": [["Dy", 0.6031, 0.1978, 0.7227], ["O", 0.1505, 0.5986, 0.8711], ["O", 0.2285, 0.4059, 0.1557], ["Dy", 0.0424, 0.7471, 0.8575], ["O", 0.04, 0.2639, 0.1712], ["O", 0.666, 0.0883, 0.3208], ["O", 0.7208, 0.9884, 0.948], ["Si", 0.8033, 0.8087, 0.3147], ["O", 0.7106, 0.4564, 0.7235], ["O", 0.0377, 0.6811, 0.5084], ["O", 0.2503, 0.754, 0.3914], ["O", 0.932, 0.3362, 0.7622], ["O", 0.702, 0.2603, 0.8668], ["O", 0.2776, 0.9905, 0.126], ["Si", 0.742, 0.5282, 0.6064], ["Dy", 0.093, 0.8837, 0.4629], ["Si", 0.4315, 0.7278, 0.5655], ["O", 0.7664, 0.0652, 0.7212], ["Dy", 0.1845, 0.5853, 0.0509], ["Si", 0.4761, 0.5527, 0.9146], ["O", 0.5232, 0.1248, 0.1151], ["Dy", 0.7422, 0.5921, 0.8597], ["Dy", 0.213, 0.5628, 0.4482], ["O", 0.1454, 0.6094, 0.2614], ["Si", 0.524, 0.8106, 0.3224], ["O", 0.7406, 0.6635, 0.6573], ["O", 0.0556, 0.9988, 0.0224], ["O", 0.2751, 0.8604, 0.9394], ["O", 0.6552, 0.5101, 0.5069], ["Si", 0.9925, 0.5905, 0.6139], ["Si", 0.1504, 0.3125, 0.0795], ["O", 0.0878, 0.4266, 0.4001], ["O", 0.4515, 0.2561, 0.8537], ["O", 0.1226, 0.05, 0.3472], ["Dy", 0.4531, 0.849, 0.8305], ["Dy", 0.509, 0.539, 0.1638], ["O", 0.1108, 0.5168, 0.622], ["Si", 0.1965, 0.7412, 0.2678], ["O", 0.3928, 0.5968, 0.536], ["O", 0.5793, 0.4836, 0.9757], ["O", 0.449, 0.15, 0.4146], ["Si", 0.6733, 0.7824, 0.65], ["Dy", 0.546, 0.271, 0.0118], ["O", 0.9274, 0.5746, 0.1554], ["O", 0.6463, 0.1426, 0.5384], ["Dy", 0.8083, 0.0284, 0.5212], ["Dy", 0.9498, 0.5624, 0.353], ["Si", 0.329, 0.8737, 0.0668], ["Si", 0.8351, 0.3208, 0.871], ["O", 0.8319, 0.0496, 0.1506], ["Dy", 0.9008, 0.3893, 0.1022], ["O", 0.2257, 0.2186, 0.0113], ["O", 0.8804, 0.9156, 0.3672], ["Si", 0.9224, 0.6994, 0.092], ["Si", 0.0204, 0.9764, 0.7218], ["Dy", 0.2165, 0.0554, 0.9212], ["O", 0.8827, 0.5184, 0.5544], ["Si", 0.2684, 0.9199, 0.6475], ["O", 0.6679, 0.8471, 0.2913], ["O", 0.2521, 0.3286, 0.7619], ["O", 0.4624, 0.9182, 0.2672], ["O", 0.4181, 0.4793, 0.8134], ["O", 0.4712, 0.3273, 0.6449], ["O", 0.3782, 0.5754, 0.024], ["O", 0.6791, 0.8447, 0.7776], ["O", 0.8135, 0.6881, 0.3741], ["O", 0.3274, 0.9902, 0.7475], ["O", 0.0877, 0.8263, 0.2782], ["O", 0.4449, 0.3537, 0.1596], ["O", 0.7159, 0.8685, 0.5493], ["O", 0.2623, 0.2425, 0.2979], ["O", 0.892, 0.2438, 0.9711], ["Si", 0.3902, 0.3467, 0.7701], ["O", 0.5025, 0.6884, 0.2645], ["O", 0.7556, 0.2596, 0.1986], ["Si", 0.7937, 0.1363, 0.255], ["Si", 0.5858, 0.1647, 0.4195], ["O", 0.0591, 0.7357, 0.0479], ["O", 0.5325, 0.7432, 0.6571], ["O", 0.8668, 0.8019, 0.1767], ["O", 0.0877, 0.4097, 0.0043], ["O", 0.1278, 0.8783, 0.697], ["O", 0.3604, 0.455, 0.3413], ["O", 0.8852, 0.1504, 0.3538], ["O", 0.2837, 0.7601, 0.1478], ["O", 0.2575, 0.968, 0.5197], ["O", 0.4859, 0.8076, 0.4604], ["O", 0.852, 0.4021, 0.3203], ["Dy", 0.4887, 0.4346, 0.4916], ["Dy", 0.6083, 0.9753, 0.124], ["O", 0.6645, 0.4631, 0.2198], ["O", 0.5536, 0.0221, 0.8085], ["O", 0.3265, 0.7907, 0.6469], ["O", 0.8236, 0.4448, 0.9431], ["Dy", 0.3251, 0.0584, 0.3076], ["O", 0.4711, 0.876, 0.0251], ["Dy", 0.0173, 0.978, 0.2068], ["Dy", 0.9066, 0.0585, 0.9475], ["Si", 0.3239, 0.3591, 0.2439], ["Dy", 0.0993, 0.4299, 0.7951], ["O", 0.944, 0.6294, 0.7443], ["O", 0.6221, 0.3056, 0.3903], ["O", 0.9818, 0.9971, 0.5916], ["O", 0.0705, 0.0817, 0.7972], ["Dy", 0.0648, 0.2497, 0.3562], ["O", 0.9282, 0.9053, 0.8126], ["O", 0.8582, 0.6941, 0.9725], ["Si", 0.6899, 0.982, 0.8147], ["Si", 0.7193, 0.3681, 0.2935], ["O", 0.545, 0.6702, 0.8702]]}, "run_times": ["r²SCAN and HSE06 on the channel's crystal in our DFT code (8 atoms): 9 s on 16 vCPUs (AMD EPYC).", "melt, quench and vibrations of the glass with PET-MAD, 6 runs (110 atoms): 1,764 to 3,794 s each on 4 vCPUs (AMD EPYC).", "r²SCAN relaxation of the glass in our DFT code, 6 runs (110 atoms): 126 to 556 s each on 16 vCPUs (AMD EPYC, Intel Xeon).", "levels of the glass in our DFT code, once with HSE06 and twice with dielectric-dependent PBE0, 6 runs (110 atoms): 210 to 660 s each on 16 vCPUs (AMD EPYC, Intel Xeon).", "melt and quench of the insulator on the channel with PET-MAD, 10 runs (238 atoms): 694 to 1,422 s each on 16 vCPUs (AMD EPYC, Intel Xeon).", "r²SCAN relaxation of the stack in our DFT code, 10 runs (238 atoms): 95 to 222 s each on 16 vCPUs (AMD EPYC, Intel Xeon)."]}